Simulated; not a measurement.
{"property": "capture of carriers at a defect's level", "host": "4H-SiC", "formula": "SiC", "space_group": "P6_3mc", "defect": "B on a site of C next to a vacancy of Si", "symbol": "B_C–v_Si", "level": "(0/-1)", "lies_on": "the hexagonal site of Si and the quasi-cubic site of C", "method": "Every value is calculated by DFT, and not measured, in our plane-wave PAW DFT code. Each is under its method's name: the screened hybrid HSE06; DD-r²SCAN, which is r²SCAN with a share of 1/ε∞ = 0.151 of unscreened exact exchange; the middle-range hybrid HISS; or plain r²SCAN, whose gap is too narrow. The cell has 160 sites, on r²SCAN's lattice, with a shifted 2×2×2 k-mesh and smooth cutoffs centred on 390 eV (HSE06, DD-r²SCAN, HISS and r²SCAN). Each charge's start came from a search of many sites, shapes and spins in r²SCAN and HSE06, on an earlier build. HSE06 relaxed those starts. To find two states that a downhill path joins, one charge's structure is then given the other charge and relaxed. Each method relaxed both states at those spins, and followed each along the line through the minima, with closed shells kept unpolarised. Lower electronic states were searched for at both minima's structures, and not at the other points. The points take a looser SCF tolerance than the default, which moved a test's energy by under 0.2 meV. Where the carrier leaves its orbital on the defect, the difference of the two curves is extended as a straight line. Levels have Kumagai and Oba's correction (Phys. Rev. B 89, 195205), and count from that method's own band edges. The ions beyond the cell are added, as a second vibration that a point charge displaces, to the relaxation energies, Huang–Rhys factors, light, barriers and cross-sections. Cross-sections follow Alkauskas, Yan and Van de Walle (Phys. Rev. B 90, 075202), on each method's anharmonic curves. All take HSE06's electron–phonon coupling with the bands within 26 meV of the edge, uncorrected for the cell's charge, and a point charge's Sommerfeld factor at HSE06's harmonic mean mass. That analysis is by our own code. There is no spin–orbit coupling, dispersion term, vibrational entropy or narrowing of the gap by vibrations.", "lab_check": {"result": "This kind missed most of the marks that were set before it was compared with measurements. Only its levels passed. The figures are HSE06's, mostly for Si, Ge and GaN, and no gate oxide or silicon nitride was checked.", "levels": "Passed in HSE06 and DD-r²SCAN, and missed in the other two. 55 of 57 were found, and missed by 0.13 eV on average (10% of the gap), and by up to 0.67. DD-r²SCAN's missed by 0.13, HISS's by 0.18 and r²SCAN's by 0.28. Differences within a host missed by 0.14 eV, which is 90% of their mean size, though those over 0.2 eV had the right sign in 93% of pairs. The only three in oxides (Ga₂O₃ and ZnO) were all about 0.4 eV too shallow (34 to 71% of their depth). HSE06's gaps of GaN and AlN are 8% too narrow, and the other hybrids' 5 to 16% too wide. Oxides' gaps may be further off.", "relaxation_energies": "Missed. 20 were too large by 0.17 eV on average (53% of the measured mean), as an offset and not a factor, and the other hybrids' were larger still. In GaN about 0.07 eV of that comes from how the measured ones are defined. Changes within a host were good to 28%, and those over 0.1 eV had the right sign in 96% of pairs. Ten phonon energies were 37% too low, largely as they leave out the ions beyond the cell.", "light": "Missed. All 16 energies were too low, by 0.45 eV on average (17%; DD-r²SCAN's missed by 12% and HISS's by 11%) and by up to 1.3 in ZnO, though changes over 0.2 eV within a host all had the right sign. Ten widths in GaN were within 11% on average, but their order was unreliable.", "cross_sections": "Missed badly. 30 of 44 got a value. The 16 that release under three times their relaxation energy were off by a median factor of 10, and by up to 10⁵. The other 14 were off by a median factor of about 6,000, and by up to 10¹⁰ or more, nearly all too low, as were all 7 at attractive centres.", "barriers": "Missed. The cross-sections' own had a value for only 11, which missed by 0.02 eV on average, or as much as their size. Of the 16 classical barriers on the curves, 8 were under 0.1 eV, and the rest were 0.12 to 2.3 eV. So a high barrier or a small cross-section here doesn't show that the real capture is slow."}, "known_error": "A random sample, of 69 levels of 25 defects, was repeated in HSE06 in a cell about twice as large, at one k-point. In gaps over 2 eV the levels moved by 0.3% of the gap on average, the relaxation energies by 1.5% of their mean and the barriers by 5% of theirs. In narrower gaps those were 1.3%, 7% and 27%, the last mostly in a few cases. Cross-sections typically moved under twofold, but at worst by over 10⁵ (in Ge). By the later, fuller set of those repeats, about one in nine distances between the minima, and one in seven Huang–Rhys factors, moved by 10% or more. Searching 26 crossings in all coordinates changed their barriers by about 20% of their mean, and lowered 5 by over 0.1 eV. In a small cell, VASP's HSE06 repeated 172 sums of the two relaxation energies to 0.3% of their mean in the wider gaps, and to 0.5% in the narrower. In one more it ended in another electronic state, and was 55% higher. A barrier that rests on an extended curve is rough. Searching 61 defects again, with three times the random moves, found a lower state at 7 of their 183 stable charges (4%).", "definitions": "Q is the mass-weighted distance along the straight line from the higher charge's minimum (x = 0) to the lower's (x = 1). A charge's relaxation energy is its energy at the other's structure above its own minimum. Its phonon energy is from the cell's curvature along Q about that minimum, and its Huang–Rhys factor counts the phonons in its relaxation. A barrier on the curves is the least classical energy at which the two states meet, with the carrier at its band's edge. Tunnelling or a crossing off the line can make a real activation energy far lower, and a repulsive centre's field adds to it. Marcus's is (released − λ)²/4λ, for the mean relaxation energy λ, where the two are within twofold. A capture is inverted if it releases more than the final charge's relaxation energy. Light's energies are vertical ones, between the level and that band's edge. They're given where they lie in the gap and both charges keep the carrier on the defect, and don't show that it glows. A width is at half height, for a Gaussian. It takes one vibration along the line for all those in the cell, and so is narrower than they would give wherever soft and stiff ones both take part. A cross-section is for direct capture by many phonons alone, into one final structure, and is the coefficient over √(3kT/m), with the density-of-states mass. It leaves out capture through excited or hydrogen-like states, other vibrations, Auger capture and light, so a real one can be far larger. The carrier is taken to be in its band, though many oxides trap holes by themselves. A host's atom between the sites, with an empty site beside it, has sometimes just swung aside by about 1 Å, with its bonds whole. A small v is a vacancy.", "notes_with_values_in_HSE06_unless_they_name_another_method": ["Some of these results are doubtful; see the notes after them."], "band_gap_eV": {"HSE06": 3.14, "DD-r²SCAN": 3.5, "HISS": 3.68, "r²SCAN": 2.61}, "level_above_valence_band_eV": {"HSE06": 1.07, "DD-r²SCAN": 1.26, "HISS": 1.53, "r²SCAN": 0.7}, "distance_between_the_minima_u½Å": {"HSE06": 0.9, "DD-r²SCAN": 0.93, "HISS": 0.92, "r²SCAN": 0.77}, "longest_move_of_an_atom_Å": {"HSE06": 0.17, "DD-r²SCAN": 0.18, "HISS": 0.17, "r²SCAN": 0.14}, "part_of_each_relaxation_energy_from_ions_beyond_the_cell_eV": 0.09, "states": [{"charge": 0, "net_spin_μB": 1, "structure_in_HSE06": "One B lies on a 4-fold site of C, with 3 Si at 1.93 to 1.94 Å. A 4-fold site of Si is empty, 2.03 Å from the B.", "relaxation_energy_eV": {"HSE06": 0.26, "DD-r²SCAN": 0.28, "HISS": 0.31, "r²SCAN": 0.22}, "phonon_energy_meV": {"HSE06": 44, "DD-r²SCAN": 45, "HISS": 47, "r²SCAN": 44}, "Huang_Rhys_factor": {"HSE06": 4.8, "DD-r²SCAN": 5.1, "HISS": 5.4, "r²SCAN": 3.7}}, {"charge": -1, "net_spin_μB": 2, "structure_in_HSE06": "One B lies on a 4-fold site of C, with 3 Si at 1.94 to 1.95 Å. A 4-fold site of Si is empty, 1.86 Å from the B.", "relaxation_energy_eV": {"HSE06": 0.27, "DD-r²SCAN": 0.28, "HISS": 0.3, "r²SCAN": 0.23}, "phonon_energy_meV": {"HSE06": 43, "DD-r²SCAN": 43, "HISS": 45, "r²SCAN": 45}, "Huang_Rhys_factor": {"HSE06": 5.0, "DD-r²SCAN": 5.2, "HISS": 5.4, "r²SCAN": 4.0}}], "electron_capture": {"reaction": "B_C–v_Si(0) + e⁻ → B_C–v_Si(-1)", "centre": "neutral", "energy_released_eV": {"HSE06": 2.07, "DD-r²SCAN": 2.24, "HISS": 2.15, "r²SCAN": 1.9}, "barrier_on_the_curves_eV": {"HSE06": "over 2.5", "DD-r²SCAN": "over 2.5", "HISS": "over 2.5", "r²SCAN": "over 2.5"}, "Marcus's_barrier_eV": {"HSE06": "over 2.5", "DD-r²SCAN": "over 2.5", "HISS": "over 2.5", "r²SCAN": "over 2.5"}, "emitted_light_eV": {"HSE06": 1.8, "DD-r²SCAN": 1.96, "HISS": 1.85, "r²SCAN": 1.67}, "its_width_at_0_K_eV": {"HSE06": 0.32, "DD-r²SCAN": 0.32, "HISS": 0.33, "r²SCAN": 0.31}, "absorbed_light_that_frees_the_carrier_eV": {"HSE06": 2.33, "DD-r²SCAN": 2.53, "HISS": 2.46, "r²SCAN": 2.13}, "doubts_on_the_cross_section": "In HSE06 the capture releases over three times its relaxation energy, where one vibration gives far too little, and other routes usually take over.", "direct_multiphonon_cross_section_at_300_K_cm²": {"HSE06": "under 1e-24", "DD-r²SCAN": "under 1e-24", "HISS": "under 1e-24", "r²SCAN": "under 1e-24"}, "in_HSE06": {"coupling_eV_per_u½Å": 0.0078, "coupling_taken_at": "B_C–v_Si(0)", "Sommerfeld_factor_at_300_K": 1.0}}, "hole_capture": {"reaction": "B_C–v_Si(-1) + h⁺ → B_C–v_Si(0)", "centre": "attractive", "energy_released_eV": {"HSE06": 1.07, "DD-r²SCAN": 1.26, "HISS": 1.53, "r²SCAN": 0.7}, "barrier_rests_on_an_extended_curve_in": "HSE06, DD-r²SCAN and HISS", "Marcus's_barrier_eV": {"HSE06": 0.61, "DD-r²SCAN": 0.85, "HISS": 1.24, "r²SCAN": 0.25}, "emitted_light_eV": {"HSE06": 0.81, "DD-r²SCAN": 0.98, "HISS": 1.22, "r²SCAN": 0.48}, "its_width_at_0_K_eV": {"HSE06": 0.31, "DD-r²SCAN": 0.32, "HISS": 0.34, "r²SCAN": 0.3}, "absorbed_light_that_frees_the_carrier_eV": {"HSE06": 1.34, "DD-r²SCAN": 1.54, "HISS": 1.84, "r²SCAN": 0.94}, "doubts_on_the_cross_section": "In HSE06 the capture releases over three times its relaxation energy, where one vibration gives far too little, and other routes usually take over. An attractive centre often captures much faster through its hydrogen-like states.", "direct_multiphonon_cross_section_at_300_K_cm²": {"HSE06": 5.9e-17, "DD-r²SCAN": 4.5e-18, "HISS": 1e-19, "r²SCAN": 4.8e-15}, "its_range_among_the_hybrids_in_decades": 2.8, "in_HSE06": {"coupling_eV_per_u½Å": 0.069, "coupling_taken_at": "B_C–v_Si(0)", "Sommerfeld_factor_at_300_K": 13.0, "coefficient_at_300_K_cm³_per_s": 5.3e-10, "cross_section_cm²": {"150 K": 6.9e-17, "450 K": 7.8e-17}, "its_activation_energy_near_300_K_eV": 0.01}}, "agreement_between_methods": {"the_level_lies": {"in the gap's lower half": "HSE06, DD-r²SCAN, HISS and r²SCAN"}, "the_lower_barrier_on_the_curves_is": {"the hole's": "HSE06, DD-r²SCAN, HISS and r²SCAN"}, "the_electron's_capture_is": {"inverted": "HSE06, DD-r²SCAN, HISS and r²SCAN"}, "the_hole's_capture_is": {"inverted": "HSE06, DD-r²SCAN, HISS and r²SCAN"}, "range_of_λ_among_the_hybrids_as_percent_of_its_mean": 13}, "atoms_in_HSE06": {"bonds_and_near_distances_that_change_most_Å_from_0_to_-1": ["C2–B1 3.352 → 3.157", "C3–B1 3.348 → 3.165", "C1–B1 3.322 → 3.158", "C1–Si8 1.865 → 1.844", "Si6–C1 1.861 → 1.840", "C3–Si7 1.856 → 1.839", "Si9–C2 1.851 → 1.836", "C2–Si5 1.858 → 1.843", "Si4–C1 1.861 → 1.847"], "shortest_distances_between_a_vacancy's_neighbours_Å": ["C–B 3.32 → 3.16 (3.08 in the perfect crystal)", "C–B 3.35 → 3.16 (3.09 in the perfect crystal)", "C–B 3.35 → 3.16 (3.08 in the perfect crystal)", "C–C 3.37 → 3.31 (3.09 in the perfect crystal)", "C–C 3.38 → 3.32 (3.08 in the perfect crystal)", "C–C 3.42 → 3.32 (3.09 in the perfect crystal)"], "columns": "atom | place at x = 0, in Å from the defect's middle | move to x = 1, in Å | moments at x = 0 and 1, in μB | Bader charges likewise", "nearest_atoms": ["B1 | 0.00 -0.96 -0.34 | 0.00 0.16 0.06 | 0.01 -0.07 | -1.92 -1.96", "Si1 | 1.62 -1.71 0.40 | -0.03 0.03 -0.01 | 0.00 0.00 | 2.74 2.72", "Si2 | 0.00 -0.78 -2.27 | 0.00 0.01 0.04 | 0.00 0.00 | 2.76 2.73", "Si3 | -1.63 -1.70 0.40 | 0.03 0.03 -0.01 | 0.01 -0.01 | 2.73 2.72", "C1 | 1.68 1.91 -0.35 | -0.02 -0.03 0.01 | -0.48 0.46 | -2.21 -2.36", "C2 | 0.01 0.94 2.42 | -0.01 -0.01 -0.06 | 0.55 0.46 | -2.24 -2.37", "C3 | -1.70 1.93 -0.37 | 0.04 -0.04 0.03 | 0.55 0.46 | -2.25 -2.36", "Si4 | 1.52 3.63 0.35 | 0.00 -0.03 -0.01 | -0.04 0.04 | 2.86 2.86", "Si5 | -1.55 1.84 2.85 | 0.02 -0.02 -0.02 | 0.05 0.04 | 2.87 2.87", "Si6 | 3.10 0.93 0.36 | -0.01 0.01 -0.01 | -0.04 0.04 | 2.87 2.87", "Si7 | -3.10 0.94 0.35 | 0.01 0.01 -0.01 | 0.05 0.04 | 2.87 2.87", "Si8 | 1.53 1.84 -2.21 | 0.01 0.00 0.02 | -0.04 0.04 | 2.88 2.88", "Si9 | 0.00 -0.86 2.85 | 0.00 0.02 -0.01 | 0.05 0.04 | 2.87 2.87"]}, "curves_in_HSE06": {"columns": "x | Q in u½Å | the cell's energy in eV above its own minimum, of B_C–v_Si(0) | of B_C–v_Si(-1). Brackets mark a point that the curve leaves out, as one charge's electrons are changing their state there or before it, and a dash one that wasn't obtained.", "points": ["-3.48 | -3.14 | 2.611 | 3.981", "-2.60 | -2.34 | 1.413 | 2.508", "-1.74 | -1.57 | 0.614 | 1.423", "-0.87 | -0.79 | 0.149 | 0.650", "0.00 | 0.00 | 0.000 | 0.181", "0.25 | 0.23 | 0.011 | 0.101", "0.50 | 0.45 | 0.045 | 0.045", "0.75 | 0.68 | 0.100 | 0.011", "1.00 | 0.90 | 0.176 | 0.000", "1.88 | 1.70 | 0.584 | 0.137", "2.85 | 2.58 | (1.229) | 0.591", "3.88 | 3.50 | (1.973) | 1.380", "5.03 | 4.54 | – | 2.553"]}, "host_crystal": {"primitive_cell_Å": ["3.0779 0.0000 0.0000", "-1.5390 2.6655 0.0000", "0.0000 0.0000 10.0772"], "supercell_matrix": [[0, 4, 0], [2, -1, -1], [-5, -2, 0]], "nearest_image_Å": 12.3, "means_over_directions_in_r²SCAN": {"optical_permittivity": 6.64, "static_permittivity": 10.0, "mean_longitudinal_optical_phonon_meV": 121}, "masses_of_one_band_and_valley_in_HSE06": {"electron": {"density_of_states": 0.35, "harmonic_mean": 0.34}, "hole": {"density_of_states": 1.6, "harmonic_mean": 0.68}}}, "notes_on_the_results": {"notes_with_values_in_HSE06_unless_they_name_another_method": ["This B_C–v_Si(0) lies 4.16 eV above the lowest that was found at that charge, which lies on the hexagonal site of C and the hexagonal site of Si and is no longer the defect as it's named. The level between the two charges' lowest states, which needs a change of site, is at 5.23 eV from the valence band's edge.", "The search for starts, in HSE06 or r²SCAN, met a state well under its own lowest B_C–v_Si(0), at this charge or another, in which the host had rearranged further or another defect had formed. That state wasn't taken as a start.", "B_C–v_Si(0) has opposed moments, and may be a broken-symmetry stand-in for its true spin state.", "The search for starts, in HSE06 or r²SCAN, met a state well under its own lowest B_C–v_Si(-1), at this charge or another, in which the host had rearranged further or another defect had formed. That state wasn't taken as a start."]}, "run_times": ["HSE06 relaxation and search for lower electronic states in our DFT code, 3 runs (159 atoms): 24 to 27 s each on one H100.", "HSE06 in our DFT code: both charges' relaxations, the points of both curves, and the searches for lower electronic states (159 atoms): 194 s on one H100.", "HSE06 relaxation of the perfect supercell, and band edges in the primitive cell, in our DFT code (160 atoms): 12 s on one H200.", "HSE06 electron–phonon couplings with the band edges in our DFT code (159 atoms): 72 s on one H100.", "DD-r²SCAN in our DFT code: both charges' relaxations, the points of both curves, and the searches for lower electronic states (159 atoms): 237 s on one H100.", "DD-r²SCAN relaxation of the perfect supercell, and band edges in the primitive cell, in our DFT code (160 atoms): 15 s on one H100.", "HISS in our DFT code: both charges' relaxations, the points of both curves, and the searches for lower electronic states (159 atoms): 257 s on one H100.", "HISS relaxation of the perfect supercell, and band edges in the primitive cell, in our DFT code (160 atoms): 33 s on one H200.", "r²SCAN in our DFT code: both charges' relaxations, the points of both curves, and the searches for lower electronic states (159 atoms): 1,089 s on 32 vCPUs (AMD EPYC 9755).", "r²SCAN relaxation of the perfect supercell, and band edges in the primitive cell, in our DFT code (160 atoms): 17 s on 32 vCPUs (AMD EPYC)."]}